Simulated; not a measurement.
{"formula": "MgZn2N2", "space_group": "P-3m1", "property": "surface energy and band edges", "of": {"face": "(0 1 -1 1)", "termination": "N, with MgZn2 at 1.11 Å beneath it as cut"}, "method": {"name": "r²SCAN on a slab, with HSE06 for the band edges that are marked so", "program": "dft", "known_error": "In our tests on ten faces, ionisation energies were on average 0.4 eV off in HSE06 and 0.8 in r²SCAN, and up to 1.1 and 1.7 too low (MgO), and seven faces' affinities 0.3 and 0.4 eV off on average, and up to 0.9 and 1.2; the surface energy is untested."}, "notes": ["The band edges are the crystal's own, and leave out the face's states in the gap.", "The cut breaks 18.9 Mg–N (2.33 Å) and 9.4 Zn–N (2.02 Å) bonds per nm², for the two new faces together.", "The slab is bare and stoichiometric. A learned potential (PET-OMat) chose its cut and starting positions, from which r²SCAN relaxed it, with its middle held. A reconstruction may have been missed."], "caution": "Some of these results are doubtful; see the notes after them.", "structure": {"cell": {"a": 3.309, "c": 5.73}, "sites": [["Mg", "1a", 0, 0, 0], ["Zn", "2d", "1/3", "2/3", 0.3476], ["N", "2d", "1/3", "2/3", 0.7665]], "relaxed_in": "r²SCAN", "starting_structure": "a calculated one from the Alexandria database", "slab": {"atoms": 40, "thickness_A": 20.5, "surface_cell": {"a": 3.31, "b": 6.62, "gamma": 104.5}}}, "values": {"surface_energy_J_per_m2": 1.05, "ionisation_energy_eV": 3.21, "electron_affinity_eV": 2.53, "ionisation_energy_hse06_eV": 3.34, "electron_affinity_hse06_eV": 1.89, "gap_at_face_eV": 0.49, "empty_surface_states_below_conduction_bottom_eV": 0.2, "tensile_surface_stress_averaged_over_directions_N_per_m": 0.7, "outer_atoms_move_out_from_slab_middle_A": {"N": -0.12}}, "ground_state": {"method": "r²SCAN", "program": "dft", "energy_above_hull_meV_per_atom": 30, "magnetic_order": "none"}, "notes_on_the_results": {"notes": ["Relaxing moves Zn atoms by up to 1.7 Å, so the values are of a face that has rearranged, and may no longer end as it was cut.", "HSE06 changes the step in potential across the face by 0.5 eV, far more than usual, so its band edges are less sure.", "The surface stress isn't converged with thickness: a thinner slab gives 0.9 N/m.", "The remaining notes are on the crystal's structure and ground state.", "At its size, the gap in r²SCAN is typically 20 to 40% too narrow, by our tests, and can be under half the real one."]}, "run_times": {"this_property": ["The learned potential PET-OMat, first guess at the structure, which DFT may not use (5 atoms): 8 s on 4 vCPUs (AMD EPYC).", "The learned potential PET-OMat, screening and relaxations of candidate slabs, 3 runs (at most 128 atoms): from 44 s (1 face) to 4.4 min (12 faces) on 16 vCPUs (AMD EPYC), summing to 6.8 min.", "r²SCAN relaxation in a fixed cell (15 atoms, 49 k-points, cell with vacuum, 4 steps): 9 s on 4 vCPUs (AMD EPYC).", "r²SCAN relaxation in a fixed cell, 5 runs (cell with vacuum): from 6 s (20 atoms, 49 k-points, 2 steps) to 41 s (40 atoms, 28 k-points, 10 steps) on 16 vCPUs (AMD EPYC), summing to 1.8 min.", "r²SCAN single point, 8 runs: from 5 s (5 atoms, 486 k-points) to 16 s (30 atoms, 15 k-points, cell with vacuum) on 4 vCPUs (AMD EPYC), summing to 79 s.", "r²SCAN single point, 4 runs (45 k-points, cell with vacuum): from 12 s (30 atoms) to 22 s (40 atoms) on 16 vCPUs (AMD EPYC), summing to 67 s.", "r²SCAN single point with band energies, 3 runs: from 4 s (5 atoms, 320 k-points, bands at 1 k-point) to 14 s (20 atoms, 81 k-points, bands at 19 k-points, cell with vacuum) on 4 vCPUs (AMD EPYC), summing to 22 s.", "r²SCAN single point with band energies, 2 runs (40 atoms, 45 k-points, bands at 31 k-points, cell with vacuum): 40 to 52 s each on 16 vCPUs (AMD EPYC).", "HSE06 single point (5 atoms, 320 k-points): 6 s on 16 vCPUs (AMD EPYC).", "HSE06 single point, 3 runs (cell with vacuum): from 18 s (15 atoms, 25 k-points) to 5.4 min (30 atoms, 15 k-points) on 16 vCPUs (AMD EPYC), summing to 11 min.", "Together these used 6.1 vCPU-hours.", "These runs were for 3 cuts of its faces together."]}}